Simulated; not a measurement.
{"material": "Pnma Co₂Si(100) on Pm-3m Sc₃InN(100)", "family": "joints between two conductors", "design": {"substrate": "Sc3InN", "film": "Co2Si", "fit": 1}, "method": "One abrupt interface between two stoichiometric slabs in vacuum, at 0 K, with the film strained to the substrate. Indices are on the axes of each space group's standard setting. Each crystal was relaxed beforehand in r²SCAN+rVV10 in VASP. The learned potential PET-MAD ranked its faces and endings, and with D3 chose the arrangement, and but for magnetic metals and some other magnets set the film's thinning and inner displacements and each slab's far face, which DFT holds as they are. r²SCAN+rVV10 in our DFT code (PAW, 480 eV, dipole correction) relaxed up to 6 Å on each side of the interface, and the same atoms of each slab alone, for up to three pairs of endings. The values are those of the pair with the highest work of separation less the cost of its two cuts, which is the potential's less what the bare slabs gain in DFT.", "check_against_measurements": {"summary": "The works were compared with published values for 30 pairs. The 6 pairs of solid elements, whose values rest on estimated surface energies, were 0.27 J/m² off (root mean square), but the 24 of a metal on a carbide, nitride or boride, mostly measured as liquid drops and then raised by 28% (the median by which the solid metals' calculated surface energies exceed their liquids' measured surface tensions), were 1.3 J/m² too high on average, and their differences hardly beat predicting none (1.15 against 1.26 J/m²). The work functions of 41 faces, nearly all of elements, were 0.31 eV off, and 0.11 eV too low on average. Works between other compounds, and the distance, are unchecked. About a fifth of the library was added after this comparison: most of its magnets, ordered alloys and semimetals, every crystal of over 24 atoms, and those with Pr, Nd or a noble gas.", "properties": {"work of separation": {"bar": "missed, with an error in a change of 1.18 J/m², against a bar of 0.45 and 1.44 for predicting no change", "least_change_taken_as_resolved": "1.45 J/m²"}, "contact potential": {"bar": "missed, with an error in a change of 0.41 eV, against a bar of 0.30 and 0.82 for predicting no change", "least_change_taken_as_resolved": "0.45 eV"}}}, "warnings": ["Co₂Si is taken to have no magnetic order, and so has no spin here, whether or not r²SCAN would give it a moment.", "Nothing tests how far the two crystals would react in time, or whether this interface could be grown. Other faces, endings or oxygen contents can give very different values."], "substrate": {"formula": "Sc3InN", "space_group": "Pm-3m", "lattice_lengths_A": [4.453, 4.453, 4.453], "face": "(100)", "cells_in_the_ending": 1, "outer_planes_before_relaxing": "Sc₂N, ScIn at 2.2 Å", "on_the_relaxed_bare_face": "each element's outermost atom lies at a depth of 0.0 Å for Sc, 0.1 Å for N and 2.3 Å for In", "bare_work_function_eV": 3.38}, "film": {"formula": "Co2Si", "space_group": "Pnma", "lattice_lengths_A": [4.798, 3.659, 6.982], "face": "(100)", "cells_in_the_ending": 1, "outer_planes_before_relaxing": "Co, Co at 0.4 Å, CoSi at 1.1 Å, CoSi at 1.7 Å", "on_the_relaxed_bare_face": "each element's outermost atom lies at a depth of 0.0 Å for Co and 0.9 Å for Si", "note": "The lattice lengths are the unstrained crystal's, and the bare levels the strained film's.", "bare_work_function_eV": 4.07}, "fit": "4 cells of Co₂Si(100) on 5 of Sc₃InN(100), with [02-1] along [012], in 99.1 Å² and 195 atoms; the film is strained by +0.8% and −3.8% in the plane and +1.6% along its normal", "values": {"work_of_separation_J_per_m2": 4.45, "shortest_distance_across_A": 1.88, "contact_potential_eV": 0.69}, "standard_errors": {}, "definitions": {"work_of_separation_J_per_m2": "The energy to part the interface into two relaxed slabs, with the film still strained.", "shortest_distance_across_A": "The shortest distance between an atom of the substrate and one of the film.", "contact_potential_eV": "The film's work function less the substrate's, on the bare faces that join."}, "search": ["the learned potential PET-MAD, with D3's dispersion, relaxed 48 placings of 6 pairs of endings, and has a work of separation of 4.61 J/m² for this one", "Sc₃InN ends, before relaxing and in one cell of its face, in Sc₂N, ScIn at 2.2 Å", "Co₂Si ends, before relaxing and in one cell of its face, in Co, Co at 0.4 Å, CoSi at 1.1 Å, CoSi at 1.7 Å"], "other_endings": ["in the same DFT with Co₂Si ending in Co, CoSi at 0.7 Å, CoSi at 1.3 Å, Co at 2.0 Å, which ranks 0.61 J/m² behind: contact potential +1.03 eV and work of separation 3.69 J/m², with a bare work function of 4.41 eV for Co₂Si and Co–N nearest across (its joined cell's furthest atom, of Co, moved 0.56 Å)", "in the same DFT with Sc₃InN ending in ScIn, Sc₂N at 2.2 Å, which ranks 0.79 J/m² behind: contact potential +0.43 eV and work of separation 3.65 J/m², with a bare work function of 3.64 eV for Sc₃InN and Co–Sc nearest across (its joined cell's furthest atom, of Co, moved 0.80 Å)"], "bonding": "shortest distance across 1.88 Å (Co–N, the film's atom first); contacts within 1.17 times their covalent radii and 0.7 Å of both atoms' shortest: Co–N 4.0 per nm² at 1.88–2.13 Å, Co–Sc 26.2 per nm² at 2.43–3.22 Å, Si–Sc 10.1 per nm² at 2.78–3.15 Å", "structure": {"cell_A": [[4.453, 8.906, 0.0], [-8.906, 4.453, 0.0], [0.0, 0.0, 38.4]], "symbols": "Sc In Sc Sc N Sc In Sc Sc N Sc In Sc Sc N Sc In Sc Sc N Sc In Sc Sc N Sc In Sc Sc N Sc In Sc Sc N Sc In Sc Sc N Sc In Sc Sc N Sc In Sc Sc N Sc In Sc Sc N Sc In Sc Sc N Sc In Sc Sc N Sc In Sc Sc N Sc In Sc Sc N Co Si Si Co Co Co Co Si Si Co Co Co Co Si Si Co Co Co Co Si Si Co Co Co Co Si Si Co Co Co Co Si Si Co Co Co Co Si Si Co Co Co Co Si Si Co Co Co Co Si Si Co Co Co Co Si Si Co Co Co Co Si Si Co Co Co Co Si Si Co Co Co Co Si Si Co Co Co Co Si Si Co Co Co Co Si Si Co Co Co Co Si Si Co Co Co Co Si Si Co Co Co Co Si Si Co Co Co Co Si Si Co Co Co Co Si Si Co Co Co", "substrate_atoms": 75, "positions_from_the_learned_potential_A": [[-2.22, 6.68, 7.17], [-4.45, 4.45, 7.26], [-4.45, 6.68, 9.34], [-2.22, 4.45, 9.34], [-2.23, 6.68, 9.36], [-2.22, 6.68, 11.57], [-4.45, 4.45, 11.6], [-4.45, 6.68, 13.79], [-2.23, 4.45, 13.79], [-2.23, 6.68, 13.79], [-2.27, 6.68, 15.99], [-4.46, 4.44, 16.01], [-4.45, 6.69, 18.54], [-2.16, 4.58, 18.51], [-2.27, 6.69, 17.97], [-2.22, 11.13, 7.17], [-4.45, 8.9, 7.26], [-4.45, 11.13, 9.34], [-2.22, 8.9, 9.34], [-2.23, 11.13, 9.36], [-2.22, 11.13, 11.57], [-4.45, 8.9, 11.6], [-4.45, 11.13, 13.79], [-2.23, 8.91, 13.79], [-2.23, 11.13, 13.79], [-2.23, 11.08, 16.01], [-4.47, 8.9, 15.98], [-4.38, 11.05, 18.41], [-2.25, 8.8, 18.47], [-2.19, 11.09, 18.03], [-6.68, 6.68, 7.17], [-4.45, 13.36, 7.26], [0.0, 2.22, 9.34], [-6.68, 4.45, 9.34], [-6.68, 6.68, 9.36], [-6.68, 6.68, 11.57], [-4.45, 13.36, 11.6], [-0.0, 2.23, 13.79], [-6.68, 4.45, 13.79], [-6.68, 6.68, 13.79], [-6.68, 6.72, 16.05], [-0.02, 0.01, 16.03], [-0.07, 2.25, 18.5], [-6.71, 4.42, 18.2], [-6.71, 6.62, 18.07], [2.23, 6.68, 7.17], [-0.0, 4.45, 7.26], [0.0, 6.68, 9.34], [-6.68, 8.9, 9.34], [2.23, 6.68, 9.36], [2.23, 6.68, 11.57], [0.0, 4.45, 11.6], [-0.0, 6.68, 13.79], [-6.68, 8.91, 13.79], [2.23, 6.68, 13.79], [2.26, 6.7, 16.07], [0.01, 4.45, 16.01], [-0.03, 6.66, 18.32], [2.25, 4.51, 18.52], [2.35, 6.76, 18.15], [-2.22, 2.23, 7.17], [-0.0, 8.9, 7.26], [0.0, 11.13, 9.34], [2.23, 8.9, 9.34], [-2.23, 2.22, 9.36], [-2.22, 2.23, 11.57], [0.0, 8.9, 11.6], [-4.45, 2.23, 13.79], [2.23, 8.91, 13.79], [-2.23, 2.23, 13.79], [-2.22, 2.24, 16.1], [0.01, 8.91, 16.0], [-4.45, 2.29, 18.36], [2.05, 8.89, 18.52], [-2.27, 2.25, 18.19], [2.67, 5.55, 31.23], [-4.12, 10.71, 31.1], [-0.12, 10.18, 30.58], [-2.36, 9.44, 30.47], [-4.59, 8.7, 29.94], [-1.51, 11.58, 29.54], [-3.77, 10.82, 28.86], [-5.99, 10.08, 28.81], [-2.07, 9.54, 28.22], [0.13, 10.27, 28.15], [-4.27, 8.8, 27.51], [-1.86, 11.46, 27.09], [2.65, 5.54, 26.5], [-4.06, 10.73, 26.34], [-0.16, 10.17, 25.86], [-2.36, 9.44, 25.72], [-4.65, 8.66, 25.1], [-1.49, 11.59, 24.69], [-3.79, 10.83, 24.03], [-5.96, 10.1, 24.01], [-2.08, 9.54, 23.45], [0.11, 10.27, 23.31], [-4.23, 8.78, 22.66], [-1.93, 11.49, 22.24], [2.67, 5.56, 21.8], [-4.06, 10.8, 21.32], [-0.18, 10.33, 21.01], [-2.35, 9.33, 21.08], [-4.69, 8.81, 20.24], [-2.02, 11.29, 19.89], [-5.13, 6.66, 31.23], [-3.01, 7.37, 31.1], [0.99, 6.84, 30.58], [-1.25, 6.1, 30.47], [-3.47, 5.36, 29.94], [-0.4, 8.24, 29.54], [-2.66, 7.48, 28.86], [-4.88, 6.74, 28.81], [-0.95, 6.2, 28.22], [1.25, 6.93, 28.15], [-3.16, 5.46, 27.51], [-0.75, 8.12, 27.09], [-5.14, 6.65, 26.5], [-2.95, 7.39, 26.34], [0.95, 6.83, 25.86], [-1.24, 6.1, 25.72], [-3.54, 5.34, 25.1], [-0.36, 8.25, 24.7], [-2.65, 7.49, 24.09], [-4.83, 6.75, 23.91], [-0.96, 6.2, 23.44], [1.24, 6.92, 23.3], [-3.11, 5.52, 22.67], [-0.75, 8.11, 22.3], [-5.16, 6.63, 21.65], [-3.16, 7.3, 21.08], [0.89, 6.71, 21.0], [-1.3, 6.15, 20.91], [-3.67, 5.08, 20.36], [-0.3, 8.41, 19.95], [-4.01, 3.32, 31.23], [-1.9, 4.03, 31.1], [-6.8, 7.96, 30.58], [-0.13, 2.76, 30.47], [-2.36, 2.02, 29.94], [0.72, 4.9, 29.54], [-1.54, 4.14, 28.86], [-3.76, 3.4, 28.81], [0.16, 2.86, 28.22], [-6.55, 8.04, 28.15], [-2.04, 2.12, 27.51], [0.37, 4.78, 27.09], [-4.03, 3.31, 26.5], [-1.83, 4.05, 26.34], [-6.84, 7.94, 25.86], [-0.13, 2.76, 25.72], [-2.42, 1.97, 25.09], [0.74, 4.91, 24.7], [-1.55, 4.13, 24.03], [-3.74, 3.41, 24.02], [0.16, 2.82, 23.45], [-6.54, 8.05, 23.36], [-2.01, 2.07, 22.62], [0.33, 4.76, 22.28], [-4.02, 3.33, 21.82], [-1.81, 4.02, 21.41], [-6.85, 8.06, 21.13], [-0.08, 2.56, 21.07], [-2.49, 2.19, 20.15], [0.17, 4.55, 19.89], [1.55, 8.89, 31.23], [-0.78, 0.69, 31.1], [-5.69, 4.62, 30.58], [-3.47, 12.78, 30.47], [3.21, 7.58, 29.94], [-7.08, 6.01, 29.54], [-0.43, 0.8, 28.86], [1.8, 8.97, 28.81], [-7.63, 3.97, 28.22], [-5.43, 4.7, 28.15], [3.52, 7.69, 27.51], [-7.43, 5.89, 27.09], [1.54, 8.88, 26.5], [-0.72, 0.71, 26.34], [-5.73, 4.6, 25.86], [-3.47, 12.78, 25.72], [3.14, 7.58, 25.08], [-7.04, 6.02, 24.7], [-0.43, 0.8, 24.09], [1.84, 8.98, 23.88], [-7.67, 3.98, 23.43], [-5.43, 4.69, 23.3], [3.54, 7.77, 22.57], [-7.36, 5.88, 22.28], [1.45, 8.86, 21.62], [-1.04, 0.58, 20.95], [-5.8, 4.48, 20.92], [-8.03, 4.05, 20.7], [2.98, 7.27, 20.17], [-6.86, 6.25, 19.91]], "relaxed_positions_A": [[-2.22, 6.68, 7.17], [-4.45, 4.45, 7.26], [-4.45, 6.68, 9.34], [-2.22, 4.45, 9.34], [-2.23, 6.68, 9.36], [-2.22, 6.68, 11.57], [-4.45, 4.45, 11.6], [-4.45, 6.68, 13.79], [-2.23, 4.45, 13.79], [-2.23, 6.68, 13.79], [-2.27, 6.68, 15.99], [-4.45, 4.46, 15.98], [-4.47, 6.69, 18.53], [-2.15, 4.55, 18.49], [-2.27, 6.71, 17.98], [-2.22, 11.13, 7.17], [-4.45, 8.9, 7.26], [-4.45, 11.13, 9.34], [-2.22, 8.9, 9.34], [-2.23, 11.13, 9.36], [-2.22, 11.13, 11.57], [-4.45, 8.9, 11.6], [-4.45, 11.13, 13.79], [-2.23, 8.91, 13.79], [-2.23, 11.13, 13.79], [-2.23, 11.09, 16.02], [-4.47, 8.91, 15.97], [-4.37, 11.07, 18.38], [-2.24, 8.83, 18.43], [-2.19, 11.11, 18.06], [-6.68, 6.68, 7.17], [-4.45, 13.36, 7.26], [0.0, 2.22, 9.34], [-6.68, 4.45, 9.34], [-6.68, 6.68, 9.36], [-6.68, 6.68, 11.57], [-4.45, 13.36, 11.6], [0.0, 2.23, 13.79], [-6.68, 4.45, 13.79], [-6.68, 6.68, 13.79], [-6.67, 6.72, 16.05], [-0.01, 0.01, 16.01], [-0.06, 2.26, 18.46], [-6.69, 4.44, 18.21], [-6.71, 6.64, 18.09], [2.23, 6.68, 7.17], [-0.0, 4.45, 7.26], [0.0, 6.68, 9.34], [-6.68, 8.9, 9.34], [2.23, 6.68, 9.36], [2.23, 6.68, 11.57], [0.0, 4.45, 11.6], [0.0, 6.68, 13.79], [-6.68, 8.91, 13.79], [2.23, 6.68, 13.79], [2.26, 6.7, 16.09], [0.01, 4.46, 15.98], [-0.03, 6.65, 18.32], [2.23, 4.51, 18.51], [2.35, 6.77, 18.19], [-2.22, 2.23, 7.17], [-0.0, 8.9, 7.26], [0.0, 11.13, 9.34], [2.23, 8.9, 9.34], [-2.23, 2.22, 9.36], [-2.22, 2.23, 11.57], [0.0, 8.9, 11.6], [-4.45, 2.23, 13.79], [2.23, 8.91, 13.79], [-2.23, 2.23, 13.79], [-2.23, 2.24, 16.1], [0.01, 8.91, 15.98], [-4.46, 2.32, 18.37], [2.03, 8.92, 18.5], [-2.28, 2.26, 18.2], [2.69, 5.53, 31.27], [-4.1, 10.69, 31.15], [-0.1, 10.17, 30.63], [-2.34, 9.42, 30.51], [-4.56, 8.68, 29.99], [-1.49, 11.56, 29.59], [-3.75, 10.81, 28.9], [-5.97, 10.07, 28.86], [-2.05, 9.52, 28.27], [0.16, 10.25, 28.2], [-4.25, 8.79, 27.55], [-1.84, 11.45, 27.14], [2.67, 5.52, 26.55], [-4.04, 10.71, 26.39], [-0.14, 10.15, 25.91], [-2.34, 9.43, 25.76], [-4.65, 8.64, 25.15], [-1.47, 11.57, 24.71], [-3.79, 10.82, 24.08], [-5.95, 10.08, 24.03], [-2.07, 9.52, 23.48], [0.12, 10.25, 23.32], [-4.22, 8.77, 22.69], [-1.92, 11.48, 22.29], [2.66, 5.56, 21.84], [-4.06, 10.76, 21.32], [-0.15, 10.29, 21.01], [-2.34, 9.32, 21.13], [-4.69, 8.81, 20.26], [-2.02, 11.28, 19.92], [-5.11, 6.64, 31.27], [-2.99, 7.35, 31.15], [1.01, 6.83, 30.63], [-1.22, 6.08, 30.51], [-3.45, 5.34, 29.99], [-0.38, 8.22, 29.59], [-2.63, 7.47, 28.9], [-4.86, 6.73, 28.86], [-0.93, 6.18, 28.27], [1.27, 6.91, 28.2], [-3.14, 5.45, 27.55], [-0.72, 8.11, 27.14], [-5.12, 6.64, 26.55], [-2.93, 7.37, 26.39], [0.97, 6.81, 25.91], [-1.22, 6.09, 25.76], [-3.54, 5.32, 25.14], [-0.33, 8.24, 24.72], [-2.64, 7.47, 24.16], [-4.8, 6.74, 23.91], [-0.97, 6.17, 23.46], [1.25, 6.9, 23.33], [-3.1, 5.5, 22.7], [-0.74, 8.08, 22.35], [-5.14, 6.61, 21.67], [-3.15, 7.29, 21.03], [0.86, 6.68, 21.0], [-1.32, 6.12, 20.97], [-3.64, 5.06, 20.38], [-0.37, 8.36, 20.02], [-3.99, 3.3, 31.27], [-1.88, 4.01, 31.15], [-6.78, 7.94, 30.63], [-0.11, 2.75, 30.51], [-2.34, 2.0, 29.99], [0.74, 4.88, 29.59], [-1.52, 4.13, 28.9], [-3.74, 3.39, 28.86], [0.18, 2.84, 28.27], [-6.52, 8.03, 28.2], [-2.02, 2.11, 27.55], [0.39, 4.77, 27.14], [-4.01, 3.3, 26.55], [-1.81, 4.03, 26.39], [-6.82, 7.93, 25.91], [-0.11, 2.75, 25.76], [-2.42, 1.95, 25.13], [0.76, 4.89, 24.73], [-1.55, 4.11, 24.08], [-3.72, 3.38, 24.02], [0.17, 2.8, 23.47], [-6.53, 8.02, 23.38], [-1.99, 2.05, 22.64], [0.35, 4.74, 22.34], [-4.02, 3.31, 21.82], [-1.79, 4.0, 21.41], [-6.83, 8.06, 21.13], [-0.07, 2.54, 21.09], [-2.47, 2.16, 20.16], [0.18, 4.54, 19.93], [1.57, 8.87, 31.27], [-0.76, 0.67, 31.15], [-5.67, 4.6, 30.63], [-3.45, 12.76, 30.51], [3.23, 7.57, 29.99], [-7.06, 5.99, 29.59], [-0.41, 0.79, 28.9], [1.82, 8.95, 28.86], [-7.61, 3.95, 28.27], [-5.41, 4.69, 28.2], [3.54, 7.67, 27.55], [-7.4, 5.88, 27.14], [1.56, 8.86, 26.55], [-0.7, 0.69, 26.39], [-5.71, 4.59, 25.91], [-3.45, 12.77, 25.76], [3.13, 7.56, 25.12], [-7.01, 6.0, 24.72], [-0.42, 0.79, 24.15], [1.86, 8.97, 23.88], [-7.66, 3.97, 23.45], [-5.42, 4.67, 23.31], [3.56, 7.76, 22.59], [-7.34, 5.86, 22.31], [1.46, 8.83, 21.63], [-1.03, 0.55, 20.91], [-5.79, 4.48, 20.91], [-8.02, 4.01, 20.78], [2.96, 7.22, 20.19], [-6.9, 6.24, 19.94]], "largest_force_eV_per_A": 0.034}, "notes_on_the_results": {"warnings": ["Co₂Si relaxed to a volume 6% under that of the measured structure from which it started."]}, "run_times": ["structure search with the learned potential PET-MAD and D3 (195 atoms): 665 s on 16 vCPUs (AMD EPYC).", "r²SCAN+rVV10 relaxation of a slab in our DFT code, 7 runs (75 to 195 atoms): 44 to 682 s each on 16 vCPUs (AMD EPYC).", "r²SCAN+rVV10 single point of a slab in our DFT code, 3 runs (195 atoms): 265 to 352 s each on 60 vCPUs (AMD EPYC, Intel Xeon).", "r²SCAN+rVV10 single point of a slab in our DFT code, 4 runs (75 to 120 atoms): 36 to 228 s each on 16 vCPUs (AMD EPYC, Intel Xeon)."]}